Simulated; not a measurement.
{"formula": "Ca2CoCu3Ge4", "space_group": "P-4m2", "property": "magnetic moments under pressure", "method": {"name": "r²SCAN, from cells of slightly less and more volume with the shape and atoms relaxed, at 0 K", "program": "dft", "known_error": "In our tests of r²SCAN on three strongly magnetic metals, the net moment's fall with pressure was within 12% of the measured one in two of them, but three times too small in YFe₂, and in 29 crystals whose d ln m/d ln V was 1 or more, another meta-GGA found no magnetic order in half, and typically differed by a factor of two in the rest."}, "notes": ["The remaining notes are on the crystal's structure and ground state.", "r²SCAN puts the magnetic metals Cr, Fe and Co too low in energy beside many of their compounds, so one that has been made can seem unstable, most of all where that element is among its competing phases.", "r²SCAN can give a metal moments that are too large, or that the real one lacks, and can choose the wrong order."], "structure": {"cell": {"a": 4.096, "c": 10.194}, "sites": [["Ca", "2g", 0, 0.5, 0.2448], ["Co", "1a", 0, 0, 0], ["Cu", "1b", 0.5, 0.5, 0], ["Cu", "2g", 0, 0.5, 0.6361], ["Ge", "1c", 0.5, 0.5, 0.5], ["Ge", "1d", 0, 0, 0.5], ["Ge", "2g", 0, 0.5, 0.8728]], "relaxed_in": "r²SCAN", "starting_structure": "a calculated one from the Alexandria database"}, "values": {"log_moment_slope_with_log_volume": 1.11, "hydrostatic_bulk_modulus_GPa": 85.8}, "ground_state": {"method": "r²SCAN", "program": "dft", "energy_above_hull_meV_per_atom": 50, "magnetic_order": "antiferromagnetic"}, "notes_on_the_results": {"notes": ["With 2% less and more volume (steps of 0.02 in ln V), and the shape and atoms relaxed, in the same magnetic order, the pressure changes by +1.80 and −1.63 GPa, which is a bulk modulus of 85.8 GPa. Each 1% of volume changes a by 0.36% and c by 0.28%.", "The integral of the spin density's size, which is 0.21 μB per atom, changes by −2.41% when squeezed and by +2.02% when stretched, so d ln m/d ln V is 1.11."]}, "run_times": {"this_property": ["r²SCAN relaxation in a fixed cell, 7 runs (20 atoms, 288 k-points, spin-polarised): from 36 s (1 step) to 3.5 min (4 steps) on 16 vCPUs, summing to 11 min."]}}